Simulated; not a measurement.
{"material": "amorphous C₄₉H₄₀B₁₁ at 1.410 g/cm³", "nominal_atomic_percent": {"B": 11.0, "C": 49.0, "H": 40.0}, "how_its_cells_were_made": "Learned potentials (NEPs) cooled 6 melts of about 138 atoms (starting temperature 3500 to 4000 K) at 7.6 to 35 K/ps, at the stated density. Of several coolings of each, the amorphous one of lowest energy was annealed by the learned potential PET-MAD. The amorphous ones were 5 from NEP89. VASP, in r²SCAN+rVV10 without spin, then relaxed each glass's atoms at 0 K. Springs hindered gas molecules from forming while it was hot. The density is an input. So fast a quench leaves far more dangling bonds than a real film has, and the composition may really crystallise or unmix.", "remarks": ["Some of these results are doubtful; see the notes after them."], "cell": "Number 2 of 5. One cell's values scatter about the glass's.", "atoms_in_the_cell": {"B": 15, "C": 67, "H": 55}, "structure": {"method": "A learned potential's quench, last relaxed in r²SCAN+rVV10 by our DFT code.", "cubic_cell_side_angstrom": 10.638, "positions_angstrom": {"B": [[10.09, 4.99, 10.16], [4.82, 3.1, 6.88], [7.82, 9.77, 8.15], [3.88, 7.96, 9.99], [6.32, 8.96, 7.44], [9.74, 0.33, 7.88], [2.4, 1.2, 3.17], [4.28, 7.18, 3.51], [5.35, 6.53, 7.57], [1.72, 6.34, 3.71], [7.87, 7.88, 2.76], [2.98, 9.03, 3.14], [7.31, 1.88, 2.41], [6.41, 7.09, 5.53], [10.38, 6.01, 5.78]], "C": [[8.75, 3.53, 1.08], [3.7, 6.35, 7.92], [9.36, 9.48, 8.21], [5.68, 6.48, 4.3], [7.35, 6.5, 2.42], [3.82, 3.17, 0.45], [6.27, 3.34, 0.78], [4.56, 9.31, 10.23], [7.66, 4.43, 9.68], [9.31, 8.37, 2.46], [9.02, 0.22, 2.41], [9.94, 4.18, 0.8], [3.59, 0.91, 4.08], [4.23, 6.69, 9.18], [4.81, 2.36, 2.48], [3.67, 8.47, 4.39], [1.03, 2.87, 2.08], [0.93, 5.54, 4.87], [5.12, 3.51, 10.62], [1.14, 0.55, 2.63], [2.03, 2.62, 7.79], [9.62, 1.37, 9.05], [8.91, 4.99, 9.22], [6.5, 4.58, 8.9], [0.53, 4.01, 1.53], [8.66, 2.63, 2.28], [0.34, 1.62, 2.24], [5.45, 9.9, 9.2], [5.61, 7.81, 6.68], [3.66, 2.8, 1.81], [6.73, 9.14, 9.01], [5.84, 1.97, 6.69], [10.34, 5.87, 7.35], [4.72, 1.52, 3.68], [6.39, 5.89, 3.17], [9.82, 9.7, 2.5], [5.17, 0.41, 8.52], [9.6, 1.47, 2.23], [10.23, 7.33, 2.62], [0.93, 7.51, 3.02], [4.17, 3.78, 5.64], [1.45, 8.81, 2.95], [6.48, 5.56, 7.86], [7.53, 0.34, 2.58], [7.8, 6.57, 6.05], [0.59, 9.89, 2.67], [4.35, 9.92, 0.79], [3.99, 9.13, 1.95], [9.75, 8.94, 9.59], [10.22, 0.63, 6.41], [2.38, 7.73, 10.45], [5.3, 3.87, 9.26], [9.05, 6.64, 5.24], [7.79, 5.9, 7.27], [2.41, 2.68, 2.6], [6.07, 2.61, 1.96], [4.64, 7.94, 2.15], [9.11, 2.87, 6.08], [10.05, 1.98, 5.77], [3.14, 5.97, 3.22], [9.0, 5.56, 7.95], [2.79, 3.05, 10.13], [3.06, 3.07, 8.78], [6.0, 0.81, 7.4], [7.58, 3.73, 0.28], [6.96, 10.39, 6.98], [4.35, 3.44, 8.33]], "H": [[1.12, 2.29, 8.3], [3.79, 4.79, 5.81], [4.64, 0.32, 0.95], [2.0, 8.53, 0.45], [3.15, 7.11, 7.37], [0.47, 5.22, 7.78], [9.75, 2.42, 8.78], [8.75, 6.25, 4.26], [2.41, 1.79, 7.19], [3.51, 5.03, 3.65], [8.89, 3.23, 3.18], [10.34, 1.13, 9.84], [5.16, 5.69, 4.85], [6.95, 10.38, 1.87], [0.09, 2.22, 4.95], [9.48, 7.88, 9.71], [1.64, 4.92, 5.43], [9.85, 6.32, 2.56], [4.3, 0.98, 8.8], [9.0, 3.8, 5.53], [3.13, 5.82, 2.13], [7.4, 10.56, 6.0], [7.21, 10.59, 3.56], [3.03, 8.24, 5.25], [9.26, 7.69, 4.97], [1.79, 2.77, 10.46], [4.82, 3.77, 4.76], [1.78, 7.7, 9.53], [8.64, 1.28, 9.54], [0.43, 4.84, 4.17], [7.75, 5.94, 1.57], [5.65, 1.35, 4.21], [10.62, 6.89, 7.67], [4.68, 8.21, 6.29], [4.53, 9.06, 4.68], [3.64, 0.26, 4.95], [8.4, 2.7, 6.89], [3.37, 5.33, 7.74], [0.18, 9.03, 9.79], [2.2, 6.77, 0.3], [0.48, 5.55, 9.93], [1.76, 3.41, 7.09], [9.23, 9.48, 10.38], [6.88, 8.34, 9.73], [3.31, 3.17, 5.37], [9.83, 10.51, 5.72], [5.38, 7.61, 1.41], [6.48, 2.04, 5.81], [2.55, 3.36, 3.45], [6.03, 4.91, 2.83], [1.25, 4.82, 1.41], [9.67, 8.83, 7.39], [0.66, 0.38, 6.42], [4.51, 5.84, 9.81], [7.22, 8.53, 3.54]]}}, "density": {"method": "It's an input.", "g_per_cm3": 1.41}, "pressure": {"method": "The static pressure at that density, in r²SCAN+rVV10 by our DFT code.", "known_error": "It was within 1.5 GPa of VASP's in 19 films. It depends on the quench, and isn't a prediction of a deposited film's stress.", "gpa": 1.8}, "thermal_conductivity": {"method": "Calculated by the harmonic theory of Allen and Feldman, in r²SCAN+rVV10 without spin, by our plane-wave PAW DFT code. That relaxed the cell's atoms again at its volume, to 0.003 eV/Å, and found its force constants by perturbation theory, at 500 eV and the k-point (¼, ¼, ¼). They were interpolated to 4×4×4 wavevectors, with the long-ranged forces of the Born charges. A mode's diffusivity sums its couplings to the others by the heat flux, and we gave that sum's delta function a Gaussian's standard deviation of 2.3 meV, which is four spacings of the lower half of the modes. The modes have Bose–Einstein statistics, and the structure is frozen at every temperature. Anharmonicity, the long free paths of sound waves, any electrons' heat and a film's interfaces are left out.", "known_error": "It failed its check, and can read far too low. For 17 films of silicon nitride, silicon and carbon at room temperature, it gave a median 0.7 of the measured value, and 0.4 to 1.0 for eight in ten. It told them apart no better than one constant does. Hydrogenated silicon came out at a third of the measured value, and a bulk diamond-like carbon at under a tenth. Three carbon films read 0.8 to 1.5 at room temperature, and 0.4 to 0.9 at 100 K.", "at_300_k_w_per_m_k": 0.667, "along_x_y_and_z_at_300_k_w_per_m_k": [0.901, 0.563, 0.537], "by_temperature_w_per_m_k": {"100 K": 0.282, "150 K": 0.406, "200 K": 0.509, "250 K": 0.595, "300 K": 0.667, "400 K": 0.775, "500 K": 0.848, "600 K": 0.899}}, "dielectric_response": {"method": "Perturbation theory in r²SCAN+rVV10 by our DFT code, on a shifted 2×2×2 mesh, with the ions' part from the harmonic modes at Γ. One soft mode can dominate that part in a cell.", "known_error": "These weren't checked against measurements, and defect levels in a quenched cell's gap can inflate them. In 16 cells the electronic constant was a median 7% above that of a method in VASP, and the static one 11%.", "electronic_dielectric_constant": 5.36, "static_dielectric_constant": 7.27, "mean_born_charges_e": {"B": 1.18, "C": -0.28, "H": 0.03}}, "notes_on_the_results": {"remarks": ["1 of the 6 melts ended with crystallites or stacked layers, and is left out."]}, "run_times": ["r²SCAN+rVV10 relaxation, perturbation theory with a field and Allen–Feldman sums in our DFT code (137 atoms): 798 s on 16 vCPUs (AMD EPYC)."]}